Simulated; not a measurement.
{"formula": "CsKCdBr4", "space_group": "P2_1/m", "property": "effective masses", "method": {"name": "r²SCAN+rVV10 without spin–orbit coupling or phonons, as the bare bands' conductivity masses, averaged over each edge's carriers at 300 K", "program": "The DFT code and BoltzTraP2 26.3.1", "known_error": "In our tests against HSE06 with spin–orbit coupling, r²SCAN's mean masses were 8% off for the electrons of 12 semiconductors and 13% off for the holes of nine, which were mostly too light."}, "notes": ["A carrier's mass is the harmonic mean over directions.", "The distance to the next band is the least at one k-point, among the states within 0.1 eV of the edge.", "The remaining notes are on the crystal's structure and ground state.", "The gap of a halide in r²SCAN+rVV10 is typically 25 to 35% too narrow, by our tests."], "structure": {"cell": {"a": 7.473, "b": 7.55, "c": 9.729, "beta": 108.6}, "sites": [["Cs", "2e", 0.2484, 0.25, 0.4397], ["K", "2e", 0.2733, 0.25, 0.9437], ["Cd", "2e", 0.7211, 0.25, 0.8175], ["Br", "2e", 0.9046, 0.25, 0.6317], ["Br", "2e", 0.9319, 0.25, 0.0853], ["Br", "4f", 0.5177, 0.0124, 0.2341]], "relaxed_in": "r²SCAN+rVV10", "starting_structure": "a calculated one from the Alexandria database"}, "values": {"electron_mass_mₑ": 0.45, "electron_masses_by_direction_mₑ": {"along b": 0.42, "at 8° from the normal to the ab plane": 0.45, "at 8° from a": 0.49}, "electron_density_of_states_mass_mₑ": 0.44, "effective_density_of_conduction_states_at_300_K_per_cm3": 7.3e+18, "conduction_bottom_at": "Γ", "distance_to_the_next_conduction_band_eV": 0.92, "hole_mass_mₑ": 1.2, "hole_masses_by_direction_mₑ": {"along b": 0.43, "at 11° from [101]": 14, "at 4° from [10−1]": 28}, "hole_density_of_states_mass_mₑ": 3.6, "effective_density_of_valence_states_at_300_K_per_cm3": 1.7e+20, "valence_top_at": "Γ", "distance_to_the_next_valence_band_eV": 0.0}, "ground_state": {"method": "r²SCAN+rVV10", "program": "dft", "energy_above_hull_meV_per_atom": 39, "magnetic_order": "none"}, "run_times": {"this_property": ["r²SCAN+rVV10 single point with band energies, 6 runs (14 atoms, 3×3×3 k-mesh): from 12 s (bands at 35 k-points) to 41 s (bands at 252 k-points) on 16 vCPUs, summing to 2.3 min.", "BoltzTraP2, band interpolation and Boltzmann transport (14 atoms, 6 bands, 719 irreducible k-points): 13 s on 4 vCPUs (AMD EPYC).", "Together these used 38 vCPU-minutes."]}}